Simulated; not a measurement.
{"formula": "Ti5TaOs4", "space_group": "P4/mmm", "property": "Mössbauer parameters", "of": {"nucleus": "189Os"}, "method": {"name": "r²SCAN", "program": "dft", "known_error": "These runs use's own PAW data, which differ from the ground state's."}, "notes": ["The parameters are for atoms at rest. Velocities are for the γ ray of 36.2 keV. The coupling is eQVzz, for the ground level's tabulated quadrupole moment Q of +860 mb (Stone, IAEA, INDC(NDS)-0833, 2021). A site's number counts its element's sites in the structure's order.", "The isomer shift is against a source of ¹⁸⁹Ir, from the density at the nucleus by a straight line that is fitted to the measured shifts of 5 sites. So few sites, none of them in an alloy, make the known error itself unsure, and three of them are complex ions, which we calculated in salts of our own choice. We haven't compared this nucleus's calculated couplings with measured ones.", "Spin–orbit coupling is left out, which can move the gradients at and beside Ta and Os. In our tests it moved some heavy elements' by next to nothing, and Bi's in Bi₂Se₃ by over half."], "values": {"sites": {"Os1": {"isomer_shift_mm_per_s": -1.1, "quadrupole_coupling_mm_per_s": 0.47, "Vzz_1e21_V_per_m2": 0.66, "asymmetry": 0, "Vzz_axis": "along c"}, "Os2": {"isomer_shift_mm_per_s": -1.16, "quadrupole_coupling_mm_per_s": -1.31, "Vzz_1e21_V_per_m2": -1.84, "asymmetry": 0, "Vzz_axis": "along c"}}, "mean_isomer_shift_mm_per_s": -1.13}, "structure": {"cell": {"a": 3.081, "c": 15.963}, "sites": [["Ti", "1a", 0, 0, 0], ["Ti", "2g", 0, 0, 0.1931], ["Ti", "2g", 0, 0, 0.385], ["Ta", "1d", 0.5, 0.5, 0.5], ["Os", "2h", 0.5, 0.5, 0.0966], ["Os", "2h", 0.5, 0.5, 0.2902]], "relaxed_in": "r²SCAN", "starting_structure": "a calculated one from the Alexandria database"}, "ground_state": {"method": "r²SCAN", "program": "dft", "energy_above_hull_meV_per_atom": 16, "magnetic_order": "none"}, "notes_on_the_results": {"notes": ["By Löwdin's projections in the DFT code, Os1's d orbitals hold 7.09 electrons, and dxy + dx²−y² − (dxz + dyz)/2 − dz² is −0.01, with z along the axis of Vzz; Os2's d orbitals hold 7.09 electrons, and dxy + dx²−y² − (dxz + dyz)/2 − dz² is −0.02, with z along the axis of Vzz. These counts move charge from anions to cations, so they compare only between sites with like neighbours, and to about 0.03 electron. A positive imbalance makes Vzz more positive, but uneven p orbitals, which aren't counted, often outweigh it."]}, "run_times": {"this_property": ["r²SCAN single point with electric field gradients (10 atoms, 2,646 k-points): 40 s on 4 vCPUs (AMD EPYC).", "r²SCAN single point with electric field gradients on a coarser k-mesh as a check (10 atoms, 1,350 k-points): 90 s on 4 vCPUs (Intel Xeon).", "r²SCAN single point (10 atoms, 576 k-points): 44 s on 4 vCPUs (Intel Xeon).", "Together these used 12 vCPU-minutes."]}}